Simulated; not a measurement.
{"formula": "Cs3Au3Tl", "space_group": "C2/m", "property": "electric field gradients and quadrupole couplings", "method": {"name": "r²SCAN", "program": "dft", "known_error": "These runs use's own PAW data, which differ from the ground state's."}, "notes": ["The gradients are for atoms at rest. Vzz is the tensor's principal value of largest size. A coupling is the size of eQVzz/h, for the isotope's tabulated quadrupole moment Q (Stone, IAEA, INDC(NDS)-0833, 2021). A site's number counts its element's sites in the structure's order.", "Spin–orbit coupling is left out, which can move the gradients at and beside Au and Tl. In our tests it moved some heavy elements' by next to nothing, and Bi's in Bi₂Se₃ by over half.", "We haven't compared a gradient at Tl with measurement, so the known error doesn't cover it."], "caution": "Some of these results are doubtful; see the notes after them.", "structure": {"cell": {"a": 12.87, "b": 5.13, "c": 17.064, "beta": 111.21}, "sites": [["Cs", "4i", 0.0149, 0, 0.2654], ["Cs", "4i", 0.1783, 0, 0.574], ["Cs", "4i", 0.3571, 0, 0.8659], ["Au", "4i", 0.092, 0, 0.9741], ["Au", "4i", 0.323, 0, 0.2665], ["Au", "4i", 0.4807, 0, 0.5792], ["Tl", "4i", 0.3272, 0, 0.0819]], "relaxed_in": "r²SCAN", "starting_structure": "a calculated one from the Alexandria database"}, "values": {"sites": {"Cs1": {"Vzz_1e21_V_per_m2": 2.45, "asymmetry": 0.26, "isotope": "133Cs", "quadrupole_coupling_size_MHz": 0.203, "highest_NQR_line_MHz": 0.043}, "Cs2": {"Vzz_1e21_V_per_m2": -4.47, "asymmetry": 0.63, "isotope": "133Cs", "quadrupole_coupling_size_MHz": 0.37, "highest_NQR_line_MHz": 0.076}, "Cs3": {"Vzz_1e21_V_per_m2": 7.67, "asymmetry": 0.27, "isotope": "133Cs", "quadrupole_coupling_size_MHz": 0.636, "highest_NQR_line_MHz": 0.135}, "Au1": {"Vzz_1e21_V_per_m2": -22.0, "asymmetry": 0.41, "Vzz_axis": "towards a neighbouring Au", "isotope": "197Au", "quadrupole_coupling_size_MHz": 291, "highest_NQR_line_MHz": 150}, "Au2": {"Vzz_1e21_V_per_m2": -16.7, "asymmetry": 0.9, "Vzz_axis": "at 14° to its shortest bond (to Au)", "isotope": "197Au", "quadrupole_coupling_size_MHz": 220, "highest_NQR_line_MHz": 124}, "Au3": {"Vzz_1e21_V_per_m2": 19.4, "asymmetry": 0.61, "Vzz_axis": "along b", "isotope": "197Au", "quadrupole_coupling_size_MHz": 256, "highest_NQR_line_MHz": 136}, "Tl": {"Vzz_1e21_V_per_m2": 17.2, "asymmetry": 0.24}}}, "ground_state": {"method": "r²SCAN", "program": "dft", "energy_above_hull_meV_per_atom": 30, "magnetic_order": "none"}, "notes_on_the_results": {"notes": ["By Löwdin's projections in the DFT code, Au1's d orbitals hold 9.72 electrons, and dxy + dx²−y² − (dxz + dyz)/2 − dz² is +0.01, with z along the axis of Vzz; Au2's d orbitals hold 9.78 electrons, and dxy + dx²−y² − (dxz + dyz)/2 − dz² is +0.01, with z along the axis of Vzz; Au3's d orbitals hold 9.79 electrons, and dxy + dx²−y² − (dxz + dyz)/2 − dz² is 0.00, with z along the axis of Vzz. These counts move charge from anions to cations, so they compare only between sites with like neighbours, and to about 0.03 electron. A positive imbalance makes Vzz more positive, but uneven p orbitals, which aren't counted, often outweigh it.", "The gradient at Au1, Au2 and Au3 is less sure than the known error says. Those of linear gold(I) were 11 to 38% too small, and those of square-planar gold(III) up to 1.9 mm/s off, most of all where the measured one is near zero.", "At Cs1, Cs2, Cs3 and Tl, a coarser mesh of k-points may change the gradient by up to a quarter, or by 0.04 × 10²¹ V/m² where it is small.", "Where the asymmetry is near 1, Vzz's sign and axis say little."]}, "run_times": {"this_property": ["r²SCAN single point with electric field gradients (14 atoms, 441 k-points): 52 s on 16 vCPUs (Intel Xeon).", "r²SCAN single point with electric field gradients on a coarser k-mesh as a check (14 atoms, 200 k-points): 69 s on 4 vCPUs (Intel Xeon).", "r²SCAN single point (14 atoms, 200 k-points): 45 s on 16 vCPUs (Intel Xeon).", "Together these used 30 vCPU-minutes."]}}